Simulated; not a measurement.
{"formula": "Pd2Pt2Cu5", "space_group": "P-1", "property": "Bader charges", "method": {"name": "r²SCAN, with Bader's analysis of the density", "program": "our DFT code", "known_error": "In our tests on over 100 crystals, our DFT code's and VASP's mean charges of an element differed by 0.01 e in the median, and by about 0.3 e at most, in perchlorates, where our DFT code's match a calculation with all the electrons."}, "notes": ["A Bader charge is not an oxidation state: in a salt it's usually smaller, and in an alloy it also counts how the atoms share the space.", "Our own script averages the atoms' charges, and gives any maximum of the density on a bond between two like atoms of a non-metal or metalloid to those atoms.", "Electrons between the atoms, as in an electride, count as an atom's unless the density has a maximum there.", "The values leave out spin–orbit coupling."], "values": {"mean_charges_e": {"Pd": -0.17, "Pt": -0.53, "Cu": 0.28}, "mean_basin_volumes_Å3": {"Pd": 14.8, "Pt": 17.5, "Cu": 10.9}}, "structure": {"cell": {"a": 4.583, "b": 4.593, "c": 6.998, "alpha": 70.94, "beta": 88.77, "gamma": 60.22}, "sites": [["Pd", "2i", 0.3318, 0.3313, 0.9999], ["Pt", "2i", 0.22, 0.8995, 0.6633], ["Cu", "1a", 0, 0, 0], ["Cu", "2i", 0.1131, 0.4438, 0.3362], ["Cu", "2i", 0.4462, 0.7701, 0.3358]], "relaxed_in": "r²SCAN", "starting_structure": "a calculated one from the Alexandria database"}, "ground_state": {"method": "r²SCAN", "program": "our DFT code", "energy_above_hull_meV_per_atom": 27, "magnetic_order": "none"}, "run_times": {"this_property": ["Our DFT code, r²SCAN single point with Bader charges (9 atoms, 792 k-points): 17 s on 16 vCPUs (AMD EPYC)."]}}